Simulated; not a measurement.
{"formula": "MgHfCuAu", "space_group": "F-43m", "property": "optical response and colour of a metal", "method": {"name": "r²SCAN", "program": "dft", "known_error": "In our tests on 21 metals, its reflectance near 633 nm missed the measured one by 4 percentage points in the median, but by 19 to 28 in copper, TiN and AuAl₂, and in an earlier test by 38 in VN."}, "notes": ["The spectrum is that of independent particles, without local fields or spin–orbit coupling. The free electrons' damping isn't calculated, but taken as 0.1 eV. The transitions between bands are smeared by 0.1 eV, and their lifetimes, which would smooth peaks and dips, are left out.", "A reflectance is a flat surface's at normal incidence, and the colour is that of its mirror reflection in daylight. They and ε are means over polarisations. The film is free-standing and has that mean ε, and the sunlight is AM1.5G. The sphere is far smaller than the wavelength, and a value for a range is a mean over photon energy.", "r²SCAN puts the filled d bands of Cu and Au too high, so any transitions from them begin too low, in a true metal by some tenths of an eV.", "The lowest plasmon is taken as the first energy at which ε₁ rises through zero with an ε₂ under 2, or under 5 if that zero is sharp. The strongest peak of energy loss can lie far higher. Over 8 eV ε₁ often grazes zero, so the plasmon can be many eV wide, and another zero could have counted. Its energy hasn't been tested against measurement."], "values": {"unscreened_plasma_energy_of_free_electrons_eV": 4.87, "lowest_plasmon_eV": 13.06, "interband_onset_eV": null, "reflectance_percent": {"450 nm": 37, "550 nm": 40, "633 nm": 52, "650 nm": 54}, "permittivity_at_633_nm": {"ε1": -4.0, "ε2": 10}, "interband_ε2": {"0.5 eV": 37, "0.75 eV": 51, "1 eV": 37, "1.25 eV": 30, "1.5 eV": 16, "2 eV": 9.5, "3 eV": 8.8, "5 eV": 9.2}, "plasmonic_quality_−ε1/ε2_at_633_nm": 0.4, "colour_CIELAB": {"L*": 71, "a*": 7, "b*": 6, "C*": 10}, "sunlight_absorbed_by_an_opaque_piece_percent": 42, "daylight_through_a_10_nm_film_percent": 43, "absorption_of_a_small_sphere_in_water_um2_per_um3": {"400 to 700 nm": 23, "700 to 1350 nm": 5.8}, "mean_interband_ε2_from_800_to_2500_nm": 36}, "structure": {"cell": {"a": 6.49}, "sites": [["Mg", "4a", 0, 0, 0], ["Hf", "4b", 0.5, 0.5, 0.5], ["Cu", "4c", 0.25, 0.25, 0.25], ["Au", "4d", 0.75, 0.75, 0.75]], "relaxed_in": "r²SCAN", "starting_structure": "a calculated one from the Alexandria database"}, "ground_state": {"method": "r²SCAN", "program": "dft", "energy_above_hull_meV_per_atom": 33, "magnetic_order": "none"}, "notes_on_the_results": {"notes": ["The mean ε₁ first rises through zero at 2.27 eV, but with an ε₂ of 8.5 that is too damped to count as a plasmon. The lowest zero that is sharp, or has little loss, is the plasmon at 13.06 eV.", "Up to 8 eV, the mean ε₂ of the transitions between bands has local peaks of 52 at 0.7 eV and 12 at 4.4 eV. It is already over 1 at 0.3 eV, the lowest energy that is looked at, so no onset is given. A clear window, in which it stays under 1 just above the plasmon, is looked for only where the plasmon lies under 5 eV.", "Between 0.5 and 5 eV, a small sphere of it in water absorbs with its most prominent peak at 3.36 eV, where its cross-section for each volume is 27 μm² per μm³ and ε is 2.6 + 8.8i. By 5 eV that cross-section has risen further, to 55. The sphere's plasmon needs ε₁ near −3.5 and a small ε₂."]}, "run_times": {"this_property": ["r²SCAN single point with independent-particle optics (4 atoms, 1,024 k-points, 64 bands, k·p interpolation between the k-points): 29 s on 4 vCPUs (AMD EPYC)."]}}